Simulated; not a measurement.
{"formula": "As2O3", "space_group": "P2_1/c", "property": "surface energy and band edges", "of": {"face": "(1 0 -2)", "termination": "half a plane of As, with half a plane of O at 0.41 Å, O at 1.52 Å, half a plane of O at 1.61 Å, half a plane of As at 2.02 Å and As at 2.62 Å beneath it as cut"}, "method": {"name": "r²SCAN+rVV10 on a slab", "program": "dft"}, "notes": ["The cut isn't flat, but goes round some atoms.", "The cut breaks 3.3 As–O (1.81 Å) bonds per nm², for the two new faces together.", "The slab is bare and stoichiometric. A learned potential (PET-OMat) chose its cut and starting positions, from which r²SCAN+rVV10 relaxed it, with its middle held.", "The remaining notes are on the crystal's structure and ground state.", "A real form can lie above another if it is made at high pressure or temperature. DFT can also misrank two forms, as r²SCAN puts rutile above anatase, and hcp Co above bcc.", "The gap in r²SCAN+rVV10 is typically 20 to 30% too narrow, by our tests."], "caution": "Some of these results are doubtful; see the notes after them.", "structure": {"cell": {"a": 8.027, "b": 4.553, "c": 10.67, "beta": 124.91}, "sites": [["As", "4e", 0.0542, 0.2282, 0.3755], ["As", "4e", 0.4208, 0.673, 0.3057], ["O", "4e", 0.0958, 0.611, 0.8145], ["O", "4e", 0.1675, 0.6377, 0.1314], ["O", "4e", 0.4606, 0.0525, 0.2865]], "relaxed_in": "r²SCAN+rVV10", "starting_structure": "a measured one from the Crystallography Open Database", "slab": {"atoms": 80, "thickness_A": 21.2, "surface_cell": {"a": 4.55, "b": 13.25, "gamma": 90.0}}}, "values": {"surface_energy_J_per_m2": null, "ionisation_energy_eV": null, "electron_affinity_eV": null}, "ground_state": {"method": "r²SCAN+rVV10", "program": "dft", "energy_above_hull_meV_per_atom": 7, "magnetic_order": "none"}, "notes_on_the_results": {"notes": ["More than 3.5 Å below the face, neighbouring atoms move 0.6 Å against each other as the slab relaxes, so it may no longer be a piece of this crystal. So its figures are unreliable, and none is given as a value.", "The remaining notes are on the crystal's structure and ground state.", "The crystal lies 7 meV per atom above another structure of this formula, a measured one (COD 9009693) in space group P2_1/c too but with its atoms arranged differently."], "on_the_method": {"known_error": "None applies, since it gives no value."}}, "run_times": {"this_property": ["The learned potential PET-OMat, first guess at the structure, which DFT may not use (20 atoms): 13 s on 4 vCPUs (AMD EPYC).", "The learned potential PET-OMat, screening and relaxations of candidate slabs, 3 runs: from 2.8 min (at most 128 atoms, 1 face) to 13 min (at most 128 atoms, 14 faces) on 16 vCPUs (AMD EPYC), summing to 23 min.", "r²SCAN+rVV10 relaxation in a fixed cell, 4 runs (8 k-points, cell with vacuum): from 23 s (40 atoms, 7 steps) to 1.9 min (80 atoms, 10 steps) on 16 vCPUs (AMD EPYC), summing to 3.6 min.", "r²SCAN+rVV10 single point, 5 runs (cell with vacuum): from 9 s (40 atoms, 6 k-points) to 40 s (80 atoms, 10 k-points) on 16 vCPUs (AMD EPYC), summing to 1.9 min.", "r²SCAN+rVV10 single point, 2 runs (20 atoms): 12 s (45 k-points) and 14 s (50 k-points) on 4 vCPUs (AMD EPYC).", "r²SCAN+rVV10 single point with band energies, 2 runs (cell with vacuum): 57 s (60 atoms, 15 k-points, bands at 29 k-points) and 71 s (80 atoms, 10 k-points, bands at 22 k-points) on 16 vCPUs (AMD EPYC).", "r²SCAN+rVV10 single point with band energies, 2 runs (20 atoms, bands at 1 k-point): 9 s (16 k-points) and 10 s (30 k-points) on 4 vCPUs (AMD EPYC).", "HSE06 single point with band energies (20 atoms, 16 k-points, bands at 1 k-point): 35 s on 16 vCPUs (Intel Xeon).", "HSE06 single point (40 atoms, 6 k-points, cell with vacuum): 40 s on 16 vCPUs (AMD EPYC).", "Together these used 8.6 vCPU-hours.", "These runs were for 2 cuts of its faces together."]}}